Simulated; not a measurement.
{"formula": "SiS2", "space_group": "I-42d", "property": "phonon spectrum", "method": {"name": "harmonic phonons by finite displacements in r²SCAN", "program": "The DFT code for the forces and phonopy 4.13 for the interpolation, with our own scripts for the force constants and sums", "known_error": "In our tests of r²SCAN on insulators without moments, the highest optical frequency at Γ, without any longitudinal shift, was typically 1.3% from the measured one (91 crystals) and the entropy at 298 K 1.2% (62), with nine in ten within about 6 and 4%, but one soft polar mode was 30% too low."}, "notes": ["The force constants are from frozen waves at 13 distinct wavevectors, on a superlattice that is at least 22 Å across.", "The LO–TO splitting is from Born charges and ε∞ found by perturbation theory with r²SCAN.", "The optical frequencies at Γ are without the shift of the longitudinal modes.", "The sums over the modes are given whether or not the crystal survives to each temperature, and leave out anharmonicity and thermal expansion.", "An instability between the calculated wavevectors could be missed, as could a weak one to a uniform strain.", "The Debye temperature is that of a Debye spectrum with the same mean frequency, and can lie far from the usual one, which rests on the sound waves.", "The dispersion's lines are in the reciprocal axes of the conventional cell, and run from Γ up to the wave that doubles the primitive cell. A point with * is interpolated, which is least sure for the lowest branches, and can make a real mode imaginary. At ζ = 0 the longitudinal modes have their shift for that direction.", "Wavevectors q are in the reciprocal axes of the conventional cell.", "The remaining notes are on the crystal's structure and ground state.", "The measured crystal that matches it was made under high pressure, and may be only metastable at normal pressure.", "A real form can lie above another if it is made at high pressure or temperature. DFT can also misrank two forms, as r²SCAN puts rutile above anatase, and hcp Co above bcc.", "The gap in r²SCAN is typically 20 to 30% too narrow, by our tests."], "caution": "The crystal's structure or ground state is in some doubt; see the notes after the results.", "structure": {"cell": {"a": 5.553, "c": 8.7}, "sites": [["Si", "4a", 0, 0, 0], ["S", "8d", 0.2177, 0.25, 0.125]], "relaxed_in": "r²SCAN", "starting_structure": "a measured one from the Crystallography Open Database"}, "values": {"has_imaginary_modes": false, "highest_frequency_cm-1": 588, "optical_frequencies_at_gamma_cm-1": [124, 124, 177, 210, 245, 245, 286, 315, 416, 461, 486, 496, 496, 546, 546], "highest_longitudinal_frequency_at_gamma_cm-1": 583, "frequencies_at_zone_boundary_cm-1": {"q = (1/2, 0, 1/2)": [63, 71, 127, 130, 145, 174, 190, 217, 226, 269, 346, 401, 466, 493, 498, 548, 549, 576], "q = (0, 0, 1)": [87, 87, 168, 168, 174, 174, 190, 190, 210, 210, 371, 371, 491, 491, 512, 512, 588, 588], "q = (1/2, 1/2, 0)": [103, 103, 118, 118, 151, 151, 193, 193, 258, 258, 380, 380, 472, 472, 537, 537, 557, 557]}, "dispersion_cm-1": {"(ζ, 0, 0)": {"ζ = 0": [0, 0, 0, 124, 127, 177, 210, 245, 248, 286, 315, 416, 461, 486, 496, 533, 546, 583], "ζ = 1/4*": [39, 57, 71, 125, 129, 163, 205, 236, 246, 281, 329, 411, 461, 489, 495, 536, 547, 582], "ζ = 1/2": [66, 107, 120, 126, 136, 143, 196, 219, 240, 264, 351, 398, 466, 494, 498, 541, 550, 585], "ζ = 3/4*": [80, 96, 145, 147, 161, 165, 187, 203, 223, 237, 366, 380, 479, 493, 508, 526, 574, 587], "ζ = 1": [87, 87, 168, 168, 174, 174, 190, 190, 210, 210, 371, 371, 491, 491, 512, 512, 588, 588]}, "(ζ, ζ, 0)": {"ζ = 0": [0, 0, 0, 124, 127, 177, 210, 245, 248, 286, 315, 416, 461, 486, 496, 533, 546, 583], "ζ = 1/8*": [38, 41, 46, 124, 128, 171, 206, 243, 246, 284, 323, 414, 461, 486, 496, 534, 548, 580], "ζ = 1/4": [71, 76, 83, 125, 140, 156, 191, 234, 244, 277, 340, 407, 462, 482, 505, 539, 553, 573], "ζ = 3/8*": [94, 100, 100, 131, 139, 164, 171, 217, 248, 269, 361, 395, 465, 477, 520, 545, 556, 563], "ζ = 1/2": [103, 103, 118, 118, 151, 151, 193, 193, 258, 258, 380, 380, 472, 472, 537, 537, 557, 557]}, "(0, 0, ζ)": {"ζ = 0": [0, 0, 0, 124, 124, 177, 229, 245, 245, 286, 315, 416, 486, 496, 496, 530, 546, 546], "ζ = 1/4*": [35, 35, 48, 126, 126, 177, 224, 241, 241, 280, 321, 412, 489, 495, 495, 529, 552, 552], "ζ = 1/2": [67, 67, 93, 136, 136, 176, 213, 228, 228, 263, 336, 401, 493, 493, 496, 525, 567, 567], "ζ = 3/4*": [83, 83, 137, 155, 155, 175, 205, 208, 208, 237, 353, 387, 491, 491, 503, 520, 582, 582], "ζ = 1": [87, 87, 168, 168, 174, 174, 190, 190, 210, 210, 371, 371, 491, 491, 512, 512, 588, 588]}}, "density_of_states": {"bin_width_cm-1": 40, "percent_of_modes": [0, 5, 10, 13, 10, 8, 8, 0, 4, 5, 2, 6, 10, 10, 7]}, "mean_frequency_cm-1": 306, "mean_frequency_by_element_cm-1": {"Si": 389, "S": 264}, "debye_temperature_of_the_mean_frequency_K": 586, "widest_gap_cm-1": 45, "branch_groups": [{"branches": 10, "range_cm-1": [0, 286], "kinetic_energy_percent": {"S": 77, "Si": 23}}, {"branches": 2, "range_cm-1": [315, 416], "kinetic_energy_percent": {"S": 96}}, {"branches": 6, "range_cm-1": [461, 588], "kinetic_energy_percent": {"Si": 60, "S": 40}}], "zero_point_energy_meV_per_atom": 56.8, "vibrational_free_energy_meV_per_atom": {"50 K": 57, "100 K": 54, "200 K": 43, "298 K": 23, "600 K": -75, "1000 K": -262}, "vibrational_entropy_J_per_K_mol_atoms": {"50 K": 1.8, "100 K": 6.5, "200 K": 15.6, "298 K": 23.0, "600 K": 38.5, "1000 K": 50.8}, "isochoric_heat_capacity_J_per_K_mol_atoms": {"50 K": 4.0, "100 K": 9.6, "200 K": 16.7, "298 K": 20.2, "600 K": 23.6, "1000 K": 24.4}, "isochoric_specific_heat_at_298_K_J_per_g_K": 0.658, "mean_on_site_force_constant_N_per_m": {"Si": 303, "S": 178}, "rms_displacement_along_one_axis_at_298_K_Å": {"Si": 0.095, "S": 0.11}, "rms_displacement_along_one_axis_at_0_K_Å": {"Si": 0.049, "S": 0.055}, "rms_displacement_by_axis_at_298_K_Å": {"Si": {"c": 0.094, "perpendicular to c": 0.095}, "S": {"c": 0.119, "perpendicular to c": 0.105}}}, "measured": ["Measured on SiS2 (Ibam): heat capacity 77.5 J/(mol K) (298 K).", "Measured on SiS2 (Ibam): heat capacity 77.5 J/(mol K), or 25.8 J/(K·mol of atoms) (298 K).", "Measured on SiS2 (bulk chain structure of edge-sharing tetrahedra, Ibam): highest zone-centre phonon 630 cm⁻¹ (Raman).", "Measured on SiS2 (Ibam): standard entropy 80.3 J/(mol K) (298 K).", "Measured on SiS2 (Ibam): standard entropy 80 J/(mol K).", "Measured on SiS2 (Ibam): standard entropy 80.3 J/(mol K), or 26.8 J/(K·mol of atoms) (298 K)."], "ground_state": {"method": "r²SCAN", "program": "dft", "energy_above_hull_meV_per_atom": 22, "magnetic_order": "none"}, "notes_on_the_results": {"notes": ["The zone's boundary is listed only where a wave doubles the cell. The softest mode there has 70% of its kinetic energy on S and 30% on Si. S moves furthest.", "The remaining notes are on the crystal's structure and ground state.", "The crystal lies 22 meV per atom above another structure of this formula, one built by analogy with a form of GeS₂, in space group P2_1/c, whose strongest bonds, judged by their lengths, form layers."]}, "run_times": {"this_property": ["r²SCAN single point, 91 runs: from 5 s (6 atoms, 4×4×4 k-mesh) to 19 s (24 atoms, 16 k-points) on 4 vCPUs (AMD EPYC), summing to 21 min.", "r²SCAN DFPT permittivity and Born charges with their ground state (6 atoms, 75 k-points, further k-points of its own for the field's response): 9 s on 4 vCPUs (AMD EPYC).", "phonopy, phonon spectrum and thermal properties from given force constants (6 atoms): 3 s on 4 vCPUs (AMD EPYC).", "phonopy, phonon density of states from given force constants (6 atoms): 2 s on 4 vCPUs (Intel Xeon).", "phonopy, phonon dispersion from given force constants (6 atoms): 2 s on 4 vCPUs (Intel Xeon).", "Together these used 87 vCPU-minutes."]}}